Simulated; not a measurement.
{"formula": "C15H10Cl2O", "space_group": "P-1", "property": "point defect", "of": {"defect": "N on O's site"}, "method": {"name": "r²SCAN+rVV10 supercell at one k-point, searched from several starting structures in PBEsol, corrected for its size, and set against HSE06's band edges", "program": "VASP 6.6.1, with our DFT code for the band edges and the permittivity, and pydefect 0.10.1 for the correction", "known_error": "Twenty-four acceptors' levels were 0.26 eV from measured ones on average, and mostly too deep; formation energies were 0.5 eV off for Schottky and Frenkel pairs, nearly all in halides, and a like calculation of neutral oxygen vacancies was 0.8 eV off."}, "notes": ["Charges from +1 to −1 were calculated, in a supercell of 112 atoms whose images lie 9.0 Å apart. There, at one mean-value k-point, away from Γ, VASP relaxed ten defect structures with PBEsol, and then, with r²SCAN+rVV10, the best at each charge that the defect held. A relaxation stops, often at its first step in the second functional, once it is predicted to gain under 4 meV more in the first or 8 meV in the second, and that gain is counted. One that runs out of steps may have up to 50 meV left. The size correction (after Kumagai and Oba) uses a static permittivity of 2.7 to 5.0 by axis.", "Only the nearest neighbours are listed, so longer bonds may be left out.", "The remaining notes are on the crystal's structure and ground state.", "In a crystal of molecules, the gap in r²SCAN+rVV10 was typically 35 to 45% narrower than by G₀W₀ in our tests."], "caution": "Some of these results are doubtful; see the notes after them.", "values": {"stable_charges": null, "transition_levels": null, "formation_energy_with_fermi_level_at_valence_band_top_eV": null, "formation_energy_with_fermi_level_in_mid_gap_eV": null}, "structure": {"cell": {"a": 5.83, "b": 7.149, "c": 14.552, "alpha": 102, "beta": 95.1, "gamma": 93.11}, "sites": [["C", "2i", -0.0008, 0.206, 0.4623], ["C", "2i", 0.0163, 0.0714, 0.2918], ["C", "2i", 0.0684, 0.6373, 0.3773], ["C", "2i", 0.0838, 0.0309, 0.7951], ["C", "2i", 0.1025, 0.519, 0.2084], ["C", "2i", 0.114, 0.903, 0.6309], ["C", "2i", 0.152, 0.7069, 0.4679], ["C", "2i", 0.1977, 0.5436, 0.3025], ["C", "2i", 0.2217, 0.4368, 0.1338], ["C", "2i", 0.3099, 0.1116, 0.8071], ["C", "2i", 0.3416, 0.9827, 0.642], ["C", "2i", 0.4161, 0.477, 0.3202], ["C", "2i", 0.4365, 0.0878, 0.7297], ["C", "2i", 0.4381, 0.3744, 0.1539], ["C", "2i", 0.465, 0.6089, 0.7535], ["H", "2i", 0.0666, 0.4318, 0.8063], ["H", "2i", 0.1118, 0.3432, 0.6426], ["H", "2i", 0.1476, 0.4189, 0.0614], ["H", "2i", 0.1921, 0.134, 0.3009], ["H", "2i", 0.3332, 0.7016, 0.491], ["H", "2i", 0.2988, 0.664, 0.7401], ["H", "2i", 0.3849, 0.1904, 0.8759], ["H", "2i", 0.3884, 0.8485, 0.2614], ["H", "2i", 0.445, 0.9654, 0.583], ["H", "2i", 0.4928, 0.4909, 0.3922], ["O", "2i", 0.2112, 0.222, 0.4779], ["Cl", "2i", 0.0729, 0.9393, 0.1074], ["Cl", "2i", 0.4094, 0.7295, 0.9381]], "relaxed_in": "r²SCAN+rVV10", "starting_structure": "a measured one from the Crystallography Open Database"}, "ground_state": {"method": "r²SCAN+rVV10", "program": "our DFT code", "energy_above_hull_meV_per_atom": 218, "magnetic_order": "none"}, "notes_on_the_results": {"notes": ["The band edges are HSE06's, by our DFT code, 3.0 eV apart. Aligned by the mean electrostatic potential, HSE06's valence-band top lies 0.33 eV below r²SCAN+rVV10's, and its conduction-band bottom 0.37 eV above r²SCAN+rVV10's, whose gap is 2.26 eV with the supercell's settings. Unless it is said below, a deep level stays put while those edges move, so its depth changes by that edge's shift.", "The defect's levels aren't settled, since at a charge of +1 the whole cell rearranged. Started from the same rearrangement, the perfect supercell gains nothing that matters in PBEsol, so the rearrangement is the defect's own, and reaches too far for this cell.", "The study goes on without counting those runs of the defect, so none of the numbers below is settled. As the Fermi level rises through the gap, the defect's charge goes from +1 to 0. (+1/0) lies 0.29 eV above the valence-band top and 2.67 eV below the conduction-band bottom.", "At a charge of 0, with one unpaired electron and 66% of the atoms' spin on one N, it has 1 C at 1.27 Å, where O had 1 C at 1.23 Å. At a charge of +1, it has 1 C at 1.25 Å, where O had 1 C at 1.23 Å, and lies 0.9 Å off the site, and one H atom has moved 1.6 Å off its site.", "Formation energy, not settled: 2.65 eV with the Fermi level in mid-gap (2.36 eV at the valence-band top and 2.65 eV at the conduction-band bottom), with chemical potentials, counted from the elements at 0 K, of −2.07 eV for N and −2.93 eV for O, in equilibrium with elemental C, solid CH₄ from the Materials Project, solid HCl from the Materials Project, solid (H₃O)Cl from the Materials Project and solid NH₄(HCl)₃Cl (structure by analogy). By these energies the crystal can't form from Cl₂, H₂ and O₂ at 1000 K and 1 bar (−1.20 eV for Cl, −0.71 eV for H and −1.10 eV for O), so, of the growths that its competing phases allow, the one that needs the least of those gases is taken, whether or not it is the best. These energies put the crystal 218 meV per atom above its competing phases of other formulas, so it is taken as level with them, which narrows the chemical potentials' range or fixes them.", "At a charge of +1 at least one starting structure didn't settle, or rearranged the whole cell, and is left out.", "These further numbers aren't settled. Another state at a charge of +1 isn't counted, since the whole cell rearranged. If it is counted, then by r²SCAN+rVV10's own states, at +1, 0 and −1, (+1/0) lies 1.01 eV above the valence-band top."]}, "run_times": {"this_property": ["Our DFT code, r²SCAN single point, 2 runs (56 atoms): 6 s (24 k-points) and 15 s (72 k-points) on 16 vCPUs (AMD EPYC).", "Our DFT code, r²SCAN single point with band energies, 3 runs (56 atoms): from 8 s (24 k-points, bands at 22 k-points) to 24 s (24 k-points, bands at 54 k-points) on 16 vCPUs, summing to 49 s.", "Our DFT code, HSE06 single point with band energies (56 atoms, 24 k-points, bands at 2 k-points): 7.2 min on 32 vCPUs (Intel Xeon).", "Our DFT code, r²SCAN DFPT Γ-point phonons, permittivity and Born charges with their ground state (56 atoms, 32 k-points, further k-points of its own for the field's response): 6.3 min on 16 vCPUs (Intel Xeon).", "pydefect, finite-size charge corrections, 11 runs: 3 to 4 s each on 4 vCPUs (Intel Xeon), summing to 40 s.", "Its runs, timed or not, include those on the perfect crystal, and any on an element, but not those behind its hull of competing phases."]}}